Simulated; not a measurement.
{"formula": "Y2RhSb", "space_group": "Amm2", "property": "plasma frequency and Fermi velocity", "method": {"name": "r²SCAN", "program": "The DFT code and BoltzTraP2 26.3.1", "known_error": "In our tests on 28 metals, its plasma frequencies missed the measured ones by 13% in the median and were mostly too high, most of all in the magnets Fe and FeSn, at 1.7 and 2.6 times the measured."}, "notes": ["BoltzTraP2 interpolated the bands from 2410 irreducible k-points. The sums over the Fermi surface are at 300 K, without spin–orbit coupling. The plasma frequency is Drude's, unscreened. All electrons are taken to have one mean free path λ, which isn't calculated. Correlations that make electrons heavier are left out."], "structure": {"cell": {"a": 4.328, "b": 4.045, "c": 11.11}, "sites": [["Y", "2a", 0, 0, 0], ["Y", "2b", 0.5, 0, 0.2903], ["Rh", "2a", 0, 0, 0.7438], ["Sb", "2b", 0.5, 0, 0.575]], "relaxed_in": "r²SCAN", "starting_structure": "a calculated one from the Alexandria database"}, "values": {"plasma_frequency_eV": 1.78, "rms_fermi_velocity_1e5_m_per_s": 3.08, "resistivity_times_mean_free_path_1e-16_ohm_m2": 54.3, "lowest_plasma_frequency_eV": 0.85, "highest_plasma_frequency_eV": 2.16, "resistivity_times_mean_free_path_along_best_axis_1e-16_ohm_m2": 35.8, "resistivity_times_mean_free_path_along_worst_axis_1e-16_ohm_m2": 159}, "ground_state": {"method": "r²SCAN", "program": "dft", "energy_above_hull_meV_per_atom": 108, "magnetic_order": "none"}, "notes_on_the_results": {"notes": ["The plasma frequency is 2.16 eV along a, 2.03 along b and 0.85 along c, with a root mean square of 1.78. On their own k-mesh, these sums have 0.31 states per eV and atom at the Fermi level.", "The resistivity times λ is 35.8 × 10⁻¹⁶ Ω m² along a, 47.6 along b and 159 along c, with a harmonic mean of 54.3."]}, "run_times": {"this_property": ["r²SCAN single point with band energies, 5 runs (4 atoms, 480 k-points): from 14 s (bands at 136 k-points) to 44 s (bands at 320 k-points) on 4 vCPUs (Intel Xeon), summing to 2.0 min.", "r²SCAN single point with band energies, 2 runs (4 atoms, 480 k-points): 12 s (bands at 2,410 k-points) and 15 s (bands at 864 k-points) on 16 vCPUs.", "BoltzTraP2, band interpolation and Boltzmann transport, 4 runs (4 atoms, 3 bands): from 3 s (136 irreducible k-points) to 29 s (2,410 irreducible k-points) on 4 vCPUs (Intel Xeon), summing to 41 s.", "Together these used 18 vCPU-minutes."]}}